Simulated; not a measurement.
{"formula": "Tl2GeBrCl3", "space_group": "I4mm", "property": "spin–orbit splittings at the band edges", "method": {"name": "r²SCAN with spin–orbit coupling", "program": "dft", "known_error": "In our tests on 11 semiconductors with no atom heavier than tellurium, r²SCAN's split-off energies were typically 5% under the measured ones (in Carrier and Wei, arXiv:cond-mat/0403409), while its gaps are usually too narrow, and its spin splittings have had only one test against measurement (Sakano et al., arXiv:1205.3005)."}, "notes": ["The bands, and so the gap, were made self-consistent with spin–orbit coupling, with no atom moved.", "Coordinates of k are in the reciprocal axes of the conventional cell.", "The remaining notes are on the crystal's structure and ground state.", "Without spin–orbit coupling, the gap in r²SCAN+rVV10 of a halide of Tl or Pb is typically about 10% too narrow."], "values": {"r²SCAN_gap_without_the_coupling_eV": 1.5, "r²SCAN_gap_with_the_coupling_eV": 1.44, "valence_top_at": "zone-boundary point k = (0.5, 0.5, 0)", "conduction_bottom_at": "zone-boundary point k = (0.5, 0.5, 0)", "valence_spin_splitting_meV": 0, "valence_spin_splitting_coefficient_α_eV_Å": "under 0.05", "conduction_spin_splitting_meV": 0, "conduction_spin_splitting_coefficient_α_eV_Å": "under 0.05"}, "structure": {"cell": {"a": 5.12, "c": 16.166}, "sites": [["Tl", "2a", 0, 0, 0], ["Tl", "2a", 0, 0, 0.2796], ["Ge", "2a", 0, 0, 0.6293], ["Br", "2a", 0, 0, 0.8079], ["Cl", "2a", 0, 0, 0.4719], ["Cl", "4b", 0, 0.5, 0.1338]], "relaxed_in": "r²SCAN+rVV10", "starting_structure": "a calculated one from the Open Quantum Materials Database"}, "ground_state": {"method": "r²SCAN+rVV10", "program": "dft", "energy_above_hull_meV_per_atom": 55, "magnetic_order": "none"}, "notes_on_the_results": {"notes": ["Without the coupling, neither edge is a threefold level that lies clear of the other bands, so no split-off energy is given.", "Spins at the valence edge: the band's two branches lie within 1 meV of each other. Near the zone-boundary point k = (0.5, 0.5, 0) they have no splitting that is linear in k, or one with a coefficient under 0.05 eV Å. The fit gives about 0.022, which is too small to be resolved here.", "Spins at the conduction edge: the band's two branches lie within 1 meV of each other. Near the zone-boundary point k = (0.5, 0.5, 0) they have no splitting that is linear in k, or one with a coefficient under 0.05 eV Å."]}, "run_times": {"this_property": ["r²SCAN single point, 2 runs (7 atoms): 7 s (75 k-points) and 10 s (200 k-points) on 4 vCPUs (Intel Xeon).", "r²SCAN single point with band energies, 6 runs (7 atoms, 75 k-points): from 7 s (bands at 7 k-points) to 14 s (bands at 50 k-points) on 4 vCPUs (Intel Xeon), summing to 57 s.", "r²SCAN+SOC single point with band energies (7 atoms, 75 k-points, with a search for the band edges over many further k-points): 20 s on 16 vCPUs (Intel Xeon).", "Together these used 10 vCPU-minutes."]}}